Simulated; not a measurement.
{"material": "amorphous AlGaO₃ on 4H-SiC", "family": "amorphous insulators on GaN and silicon carbide", "design": {"channel": "4H-SiC", "host": "Al", "guest": "Ga", "share": 0.5, "nitrogen": 0}, "what": "one periodic stack of amorphous AlGaO₃ and 4H-SiC(0001), with two interfaces", "formula": "Al23Ga23C120H24O81Si120", "method": "Quenched from the melt with the learned potential PET-MAD, and partly relaxed in r²SCAN with the channel's inner planes held. The barriers use this stack's line-up, HSE06 edges for the channel, and dielectric-dependent PBE0 edges for the vibrating glass. The channel is two mirrored halves, whose backs are capped with hydrogen and face each other across a gap.", "check_against_measurements": {"summary": "Barriers for holes were compared with 18 photoemission values from three groups, mostly of simple oxides on GaN. A change of insulator within one group's values was 0.63 eV off, against 1.03 eV for predicting no change, but among the metal oxides alone it was hardly better than predicting no change. Barriers for electrons failed the same check (1.6 eV off, no better than no change), and oxynitrides, the interface's own dipole and the other properties are unchecked.", "properties": {"barrier for holes": {"bar": "missed, with an error in a change of 0.63 eV, where 0.5 was allowed and predicting no change gives 1.03", "least_change_taken_as_resolved": "0.65 eV"}}, "failed": {"barrier for electrons": "an error in a change of 1.63 eV, against a bar of 0.50 and 1.60 for predicting no change"}}, "known_limit": "Against 12 measured cases on GaN and SiC, ten of this method's conduction edges were within about 0.8 eV, as often high as low. MgO's was about 3 eV too low, and that of an oxide of Al and Ti 1.5 eV too high. So a change in the barrier for electrons between insulators was no better than predicting none.", "caveats": ["By our own rule, a cell is partly crystallised if its cations' strongest Bragg peak is over half a perfect crystal's. Glassy ones have 0.15 to 0.4 of it, and some lie between.", "The hybrid's gaps of these glasses can miss those of real films by about 2 eV either way. Silica's is 9.9 eV against a measured 8.9 (Afanas'ev and Stesmans, 2000), and MgO's barriers on GaN are 2.3 eV for holes and 0.1 for electrons, against a measured 1.2 and 2.8 (Supardan and colleagues, 2019)."], "against_photoemission": "This very pair wasn't compared. In the check's Al₂O₃ on 4H-SiC, the insulator's conduction edge over the channel's valence edge is 0.82 eV below one group's measured value, and the barrier for holes is 0.71 eV above one group's measured value. In the check's Al₂Hf₂O₇ on 4H-SiC, the insulator's conduction edge over the channel's valence edge is 0.24 eV below one group's measured value, and the barrier for holes is 1.01 eV above one group's measured value. This design may miss by another amount.", "quench_ps": 13.8, "partly_crystallised": false, "strongest_bragg_peak_of_the_cations": 0.46, "barriers_ev": {"electrons": -0.68, "holes": 3.37}, "r2scan_gap_at_one_k_point_ev": 1.89, "largest_force_left_ev_angstrom": 0.045, "structure_from_learned_potential": {"lattice_angstrom": [[9.228, 5.328, 0.0], [-9.228, 5.328, 0.0], [0.0, 0.0, 44.961]], "sites_fractional": [["Si", 0.9959, 0.4984, 0.6109], ["Si", 0.1652, 0.836, 0.6092], ["Si", 0.0004, 0.0054, 0.6102], ["Si", 0.1647, 0.336, 0.6096], ["Si", 0.3318, 0.6729, 0.6102], ["Si", 0.3394, 0.1735, 0.611], ["Si", 0.5018, 0.507, 0.6102], ["Si", 0.6639, 0.8388, 0.6106], ["Si", 0.4973, 0.0023, 0.6086], ["Si", 0.6684, 0.3399, 0.6094], ["Si", 0.8357, 0.6718, 0.6105], ["Si", 0.8329, 0.1701, 0.6092], ["C", 0.1632, 0.6667, 0.5963], ["C", 0.3319, 0.0025, 0.5955], ["C", 0.1694, 0.1704, 0.5964], ["C", 0.3338, 0.5053, 0.5966], ["C", 0.4988, 0.8364, 0.5951], ["C", 0.503, 0.3409, 0.5957], ["C", 0.6695, 0.6736, 0.5966], ["C", 0.8316, 0.0029, 0.5961], ["C", 0.6653, 0.1701, 0.5957], ["C", 0.8343, 0.5051, 0.5958], ["C", 0.9997, 0.8369, 0.5961], ["C", 0.9981, 0.3352, 0.5952], ["Si", 0.1658, 0.6661, 0.554], ["Si", 0.3329, 0.0004, 0.5537], ["Si", 0.1674, 0.1672, 0.5542], ["Si", 0.3335, 0.501, 0.5541], ["Si", 0.4998, 0.8336, 0.5535], ["Si", 0.5005, 0.3348, 0.5538], ["Si", 0.6674, 0.668, 0.5541], ["Si", 0.8328, 0.0003, 0.5539], ["Si", 0.6663, 0.1673, 0.5536], ["Si", 0.8335, 0.501, 0.5538], ["Si", 0.9997, 0.8337, 0.5538], ["Si", 0.9995, 0.3336, 0.5536], ["C", 0.1667, 0.5, 0.5396], ["C", 0.3333, 0.8333, 0.5396], ["C", 0.1667, 1.0, 0.5396], ["C", 0.3333, 0.3333, 0.5396], ["C", 0.5, 0.6667, 0.5396], ["C", 0.5, 0.1667, 0.5396], ["C", 0.6667, 0.5, 0.5396], ["C", 0.8333, 0.8333, 0.5396], ["C", 0.6667, 1.0, 0.5396], ["C", 0.8333, 0.3333, 0.5396], ["C", 0.0, 0.6667, 0.5396], ["C", 0.0, 0.1667, 0.5396], ["Si", 0.1667, 0.5, 0.4975], ["Si", 0.3333, 0.8333, 0.4975], ["Si", 0.1667, 1.0, 0.4975], ["Si", 0.3333, 0.3333, 0.4975], ["Si", 0.5, 0.6667, 0.4975], ["Si", 0.5, 0.1667, 0.4975], ["Si", 0.6667, 0.5, 0.4975], ["Si", 0.8333, 0.8333, 0.4975], ["Si", 0.6667, 1.0, 0.4975], ["Si", 0.8333, 0.3333, 0.4975], ["Si", 0.0, 0.6667, 0.4975], ["Si", 0.0, 0.1667, 0.4975], ["C", 0.1667, 0.6667, 0.4835], ["C", 0.3333, 0.0, 0.4835], ["C", 0.1667, 0.1667, 0.4835], ["C", 0.3333, 0.5, 0.4835], ["C", 0.5, 0.8333, 0.4835], ["C", 0.5, 0.3333, 0.4835], ["C", 0.6667, 0.6667, 0.4835], ["C", 0.8333, 0.0, 0.4835], ["C", 0.6667, 0.1667, 0.4835], ["C", 0.8333, 0.5, 0.4835], ["C", 0.0, 0.8333, 0.4835], ["C", 0.0, 0.3333, 0.4835], ["Si", 0.1667, 0.6667, 0.4415], ["Si", 0.3333, 0.0, 0.4415], ["Si", 0.1667, 0.1667, 0.4415], ["Si", 0.3333, 0.5, 0.4415], ["Si", 0.5, 0.8333, 0.4415], ["Si", 0.5, 0.3333, 0.4415], ["Si", 0.6667, 0.6667, 0.4415], ["Si", 0.8333, 0.0, 0.4415], ["Si", 0.6667, 0.1667, 0.4415], ["Si", 0.8333, 0.5, 0.4415], ["Si", 0.0, 0.8333, 0.4415], ["Si", 0.0, 0.3333, 0.4415], ["C", 1.0, 0.5, 0.4276], ["C", 0.1667, 0.8333, 0.4276], ["C", 0.0, 0.0, 0.4276], ["C", 0.1667, 0.3333, 0.4276], ["C", 0.3333, 0.6667, 0.4276], ["C", 0.3333, 0.1667, 0.4276], ["C", 0.5, 0.5, 0.4276], ["C", 0.6667, 0.8333, 0.4276], ["C", 0.5, 1.0, 0.4276], ["C", 0.6667, 0.3333, 0.4276], ["C", 0.8333, 0.6667, 0.4276], ["C", 0.8333, 0.1667, 0.4276], ["Si", 1.0, 0.5, 0.3855], ["Si", 0.1667, 0.8333, 0.3855], ["Si", 0.0, 0.0, 0.3855], ["Si", 0.1667, 0.3333, 0.3855], ["Si", 0.3333, 0.6667, 0.3855], ["Si", 0.3333, 0.1667, 0.3855], ["Si", 0.5, 0.5, 0.3855], ["Si", 0.6667, 0.8333, 0.3855], ["Si", 0.5, 1.0, 0.3855], ["Si", 0.6667, 0.3333, 0.3855], ["Si", 0.8333, 0.6667, 0.3855], ["Si", 0.8333, 0.1667, 0.3855], ["C", 0.1667, 0.6667, 0.3715], ["C", 0.3333, 0.0, 0.3715], ["C", 0.1667, 0.1667, 0.3715], ["C", 0.3333, 0.5, 0.3715], ["C", 0.5, 0.8333, 0.3715], ["C", 0.5, 0.3333, 0.3715], ["C", 0.6667, 0.6667, 0.3715], ["C", 0.8333, 0.0, 0.3715], ["C", 0.6667, 0.1667, 0.3715], ["C", 0.8333, 0.5, 0.3715], ["C", 0.0, 0.8333, 0.3715], ["C", 0.0, 0.3333, 0.3715], ["H", 0.1667, 0.6667, 0.3477], ["H", 0.3333, 0.0, 0.3477], ["H", 0.1667, 0.1667, 0.3477], ["H", 0.3333, 0.5, 0.3477], ["H", 0.5, 0.8333, 0.3477], ["H", 0.5, 0.3333, 0.3477], ["H", 0.6667, 0.6667, 0.3477], ["H", 0.8333, 0.0, 0.3477], ["H", 0.6667, 0.1667, 0.3477], ["H", 0.8333, 0.5, 0.3477], ["H", 0.0, 0.8333, 0.3477], ["H", 0.0, 0.3333, 0.3477], ["Si", 0.0019, 0.4973, 0.0019], ["Si", 0.1605, 0.8309, 0.999], ["Si", 0.9996, 0.0035, 0.9989], ["Si", 0.1702, 0.3382, 0.0002], ["Si", 0.3379, 0.6708, 0.0014], ["Si", 0.336, 0.1686, 0.9989], ["Si", 0.5015, 0.4999, 0.9982], ["Si", 0.6708, 0.8405, 0.9995], ["Si", 0.4954, 0.0025, 0.0004], ["Si", 0.6747, 0.3334, 0.9989], ["Si", 0.8356, 0.6665, 0.9987], ["Si", 0.8306, 0.1649, 0.003], ["C", 0.1681, 0.6666, 0.014], ["C", 0.3293, 0.9995, 0.0135], ["C", 0.1698, 0.1703, 0.0127], ["C", 0.3367, 0.503, 0.0142], ["C", 0.5023, 0.8377, 0.0136], ["C", 0.5047, 0.3346, 0.0126], ["C", 0.6675, 0.6691, 0.0119], ["C", 0.8342, 0.0007, 0.015], ["C", 0.6634, 0.1643, 0.015], ["C", 0.8369, 0.5013, 0.0143], ["C", 0.9983, 0.8357, 0.0137], ["C", 0.0012, 0.3318, 0.0149], ["Si", 0.1666, 0.6668, 0.0561], ["Si", 0.3324, 0.0001, 0.0557], ["Si", 0.1673, 0.1672, 0.0554], ["Si", 0.3341, 0.5003, 0.056], ["Si", 0.5007, 0.8343, 0.056], ["Si", 0.5011, 0.3337, 0.0551], ["Si", 0.6669, 0.6671, 0.055], ["Si", 0.8334, 0.9994, 0.0564], ["Si", 0.6654, 0.1661, 0.0564], ["Si", 0.8337, 0.5004, 0.0559], ["Si", 0.9995, 0.8339, 0.0555], ["Si", 0.0005, 0.3331, 0.0566], ["C", 0.1667, 0.5, 0.0699], ["C", 0.3333, 0.8333, 0.0699], ["C", 0.1667, 1.0, 0.0699], ["C", 0.3333, 0.3333, 0.0699], ["C", 0.5, 0.6667, 0.0699], ["C", 0.5, 0.1667, 0.0699], ["C", 0.6667, 0.5, 0.0699], ["C", 0.8333, 0.8333, 0.0699], ["C", 0.6667, 1.0, 0.0699], ["C", 0.8333, 0.3333, 0.0699], ["C", 0.0, 0.6667, 0.0699], ["C", 0.0, 0.1667, 0.0699], ["Si", 0.1667, 0.5, 0.112], ["Si", 0.3333, 0.8333, 0.112], ["Si", 0.1667, 1.0, 0.112], ["Si", 0.3333, 0.3333, 0.112], ["Si", 0.5, 0.6667, 0.112], ["Si", 0.5, 0.1667, 0.112], ["Si", 0.6667, 0.5, 0.112], ["Si", 0.8333, 0.8333, 0.112], ["Si", 0.6667, 1.0, 0.112], ["Si", 0.8333, 0.3333, 0.112], ["Si", 0.0, 0.6667, 0.112], ["Si", 0.0, 0.1667, 0.112], ["C", 0.1667, 0.6667, 0.126], ["C", 0.3333, 0.0, 0.126], ["C", 0.1667, 0.1667, 0.126], ["C", 0.3333, 0.5, 0.126], ["C", 0.5, 0.8333, 0.126], ["C", 0.5, 0.3333, 0.126], ["C", 0.6667, 0.6667, 0.126], ["C", 0.8333, 0.0, 0.126], ["C", 0.6667, 0.1667, 0.126], ["C", 0.8333, 0.5, 0.126], ["C", 0.0, 0.8333, 0.126], ["C", 0.0, 0.3333, 0.126], ["Si", 0.1667, 0.6667, 0.168], ["Si", 0.3333, 0.0, 0.168], ["Si", 0.1667, 0.1667, 0.168], ["Si", 0.3333, 0.5, 0.168], ["Si", 0.5, 0.8333, 0.168], ["Si", 0.5, 0.3333, 0.168], ["Si", 0.6667, 0.6667, 0.168], ["Si", 0.8333, 0.0, 0.168], ["Si", 0.6667, 0.1667, 0.168], ["Si", 0.8333, 0.5, 0.168], ["Si", 0.0, 0.8333, 0.168], ["Si", 0.0, 0.3333, 0.168], ["C", 1.0, 0.5, 0.1819], ["C", 0.1667, 0.8333, 0.1819], ["C", 0.0, 0.0, 0.1819], ["C", 0.1667, 0.3333, 0.1819], ["C", 0.3333, 0.6667, 0.1819], ["C", 0.3333, 0.1667, 0.1819], ["C", 0.5, 0.5, 0.1819], ["C", 0.6667, 0.8333, 0.1819], ["C", 0.5, 1.0, 0.1819], ["C", 0.6667, 0.3333, 0.1819], ["C", 0.8333, 0.6667, 0.1819], ["C", 0.8333, 0.1667, 0.1819], ["Si", 1.0, 0.5, 0.224], ["Si", 0.1667, 0.8333, 0.224], ["Si", 0.0, 0.0, 0.224], ["Si", 0.1667, 0.3333, 0.224], ["Si", 0.3333, 0.6667, 0.224], ["Si", 0.3333, 0.1667, 0.224], ["Si", 0.5, 0.5, 0.224], ["Si", 0.6667, 0.8333, 0.224], ["Si", 0.5, 1.0, 0.224], ["Si", 0.6667, 0.3333, 0.224], ["Si", 0.8333, 0.6667, 0.224], ["Si", 0.8333, 0.1667, 0.224], ["C", 0.1667, 0.6667, 0.238], ["C", 0.3333, 0.0, 0.238], ["C", 0.1667, 0.1667, 0.238], ["C", 0.3333, 0.5, 0.238], ["C", 0.5, 0.8333, 0.238], ["C", 0.5, 0.3333, 0.238], ["C", 0.6667, 0.6667, 0.238], ["C", 0.8333, 0.0, 0.238], ["C", 0.6667, 0.1667, 0.238], ["C", 0.8333, 0.5, 0.238], ["C", 0.0, 0.8333, 0.238], ["C", 0.0, 0.3333, 0.238], ["H", 0.1667, 0.6667, 0.2618], ["H", 0.3333, 0.0, 0.2618], ["H", 0.1667, 0.1667, 0.2618], ["H", 0.3333, 0.5, 0.2618], ["H", 0.5, 0.8333, 0.2618], ["H", 0.5, 0.3333, 0.2618], ["H", 0.6667, 0.6667, 0.2618], ["H", 0.8333, 0.0, 0.2618], ["H", 0.6667, 0.1667, 0.2618], ["H", 0.8333, 0.5, 0.2618], ["H", 0.0, 0.8333, 0.2618], ["H", 0.0, 0.3333, 0.2618], ["Ga", 0.1308, 0.3879, 0.6809], ["O", 0.1143, 0.6844, 0.8048], ["Ga", 0.9838, 0.6614, 0.9405], ["O", 0.3401, 0.1996, 0.8484], ["Ga", 0.6849, 0.5493, 0.6745], ["O", 0.8597, 0.0886, 0.8494], ["O", 0.2479, 0.6817, 0.8683], ["O", 0.2758, 0.9597, 0.9089], ["O", 0.8472, 0.9658, 0.9078], ["O", 0.7175, 0.2141, 0.8698], ["O", 0.0702, 0.045, 0.8793], ["O", 0.9904, 0.999, 0.6455], ["Al", 0.5596, 0.053, 0.8866], ["O", 0.2867, 0.4989, 0.9162], ["O", 0.5403, 0.366, 0.691], ["Ga", 0.8132, 0.9133, 0.8326], ["Ga", 0.8645, 0.6017, 0.742], ["Al", 0.853, 0.3214, 0.9435], ["O", 0.4737, 0.8471, 0.6925], ["Al", 0.1635, 0.7688, 0.894], ["O", 0.4906, 0.9972, 0.6456], ["O", 0.2784, 0.7006, 0.7554], ["O", 0.4332, 0.0017, 0.8588], ["O", 0.6703, 0.1417, 0.8067], ["O", 0.6267, 0.6054, 0.8173], ["Al", 0.1885, 0.5363, 0.9435], ["O", 0.9756, 0.4779, 0.6472], ["Al", 0.4312, 0.3539, 0.8722], ["O", 0.8097, 0.7777, 0.8612], ["O", 0.7048, 0.3225, 0.9643], ["O", 0.2508, 0.4961, 0.8094], ["O", 0.9482, 0.359, 0.8194], ["Al", 0.733, 0.5971, 0.846], ["Al", 0.6734, 0.7171, 0.7818], ["O", 0.1437, 0.8145, 0.9636], ["O", 0.9162, 0.8585, 0.8067], ["Ga", 0.1591, 0.2401, 0.7398], ["O", 0.1507, 0.4031, 0.7522], ["O", 0.8284, 0.1657, 0.9665], ["O", 0.7974, 0.9954, 0.6964], ["Al", 0.8262, 0.3243, 0.6676], ["O", 0.9631, 0.3738, 0.6989], ["O", 0.8549, 0.4476, 0.9166], ["O", 0.3715, 0.1855, 0.6458], ["Al", 0.8655, 0.0507, 0.9422], ["O", 0.907, 0.4669, 0.7632], ["O", 0.4144, 0.3317, 0.7962], ["Ga", 0.9568, 0.3481, 0.7402], ["O", 0.3725, 0.355, 0.736], ["O", 0.3575, 0.2797, 0.9063], ["O", 0.8233, 0.172, 0.6462], ["Al", 0.9259, 0.872, 0.8926], ["O", 0.1834, 0.366, 0.9633], ["Al", 0.2656, 0.1576, 0.8103], ["O", 0.4719, 0.592, 0.7733], ["O", 0.8378, 0.6531, 0.963], ["Ga", 0.9837, 0.0349, 0.6838], ["O", 0.3369, 0.6951, 0.6468], ["Ga", 0.3198, 0.832, 0.8404], ["Ga", 0.2515, 0.5129, 0.8771], ["Al", 0.0996, 0.3278, 0.8241], ["O", 0.1386, 0.6422, 0.9214], ["O", 0.0242, 0.7677, 0.7579], ["O", 0.3629, 0.0363, 0.6916], ["O", 0.5849, 0.9373, 0.7514], ["Ga", 0.9917, 0.9197, 0.7671], ["O", 0.4902, 0.4916, 0.9622], ["Al", 0.4362, 0.4457, 0.7013], ["O", 0.5388, 0.9053, 0.9068], ["O", 0.8727, 0.5845, 0.8283], ["O", 0.5169, 0.5308, 0.6465], ["O", 0.6807, 0.3455, 0.6464], ["Al", 0.2276, 0.8236, 0.7769], ["O", 0.1841, 0.7744, 0.6991], ["Al", 0.3995, 0.0811, 0.937], ["Ga", 0.4818, 0.6812, 0.6707], ["Ga", 0.426, 0.4986, 0.8171], ["O", 0.3414, 0.1702, 0.962], ["O", 0.8527, 0.5899, 0.701], ["O", 0.6276, 0.4455, 0.8705], ["Ga", 0.7682, 0.9929, 0.7365], ["O", 0.1457, 0.0676, 0.7485], ["O", 0.1536, 0.3323, 0.645], ["Al", 0.2116, 0.9529, 0.7166], ["O", 0.6452, 0.8445, 0.6475], ["Al", 0.9513, 0.5126, 0.8026], ["O", 0.7996, 0.8529, 0.7552], ["O", 0.0391, 0.9078, 0.699], ["Al", 0.2864, 0.5572, 0.7705], ["O", 0.1216, 0.1914, 0.8091], ["O", 0.5901, 0.6292, 0.6981], ["O", 0.3853, 0.8547, 0.8025], ["Al", 0.5032, 0.1972, 0.673], ["O", 0.1671, 0.8312, 0.646], ["O", 0.9882, 0.7576, 0.9048], ["Ga", 0.506, 0.8477, 0.9441], ["O", 0.9102, 0.1649, 0.7514], ["O", 0.6644, 0.1825, 0.6874], ["Al", 0.9725, 0.1522, 0.8848], ["Al", 0.4998, 0.4364, 0.7638], ["O", 0.1021, 0.3298, 0.8645], ["O", 0.8432, 0.6711, 0.6483], ["Al", 0.3269, 0.866, 0.6698], ["Ga", 0.5777, 0.9646, 0.7922], ["O", 0.5505, 0.1787, 0.9122], ["Ga", 0.2481, 0.0473, 0.875], ["O", 0.2019, 0.968, 0.8019], ["O", 0.9848, 0.0175, 0.9634], ["O", 0.4747, 0.994, 0.9627], ["Ga", 0.3388, 0.373, 0.9384], ["O", 0.663, 0.8568, 0.806], ["O", 0.6746, 0.8735, 0.9626], ["O", 0.1102, 0.2167, 0.6999], ["O", 0.4017, 0.4923, 0.8584], ["O", 0.9287, 0.2228, 0.9181], ["Ga", 0.0382, 0.796, 0.8225], ["Ga", 0.4077, 0.8534, 0.7303], ["Ga", 0.6997, 0.3492, 0.894], ["O", 0.3467, 0.6806, 0.9637], ["O", 0.318, 0.5124, 0.6927], ["O", 0.1509, 0.8499, 0.8572], ["O", 0.0106, 0.4802, 0.9644], ["Ga", 0.013, 0.7392, 0.6774], ["Al", 0.7892, 0.2028, 0.8353], ["O", 0.3195, 0.9507, 0.7474], ["Ga", 0.6611, 0.0136, 0.671], ["O", 0.6898, 0.5614, 0.7618]]}, "structure_after_r2scan": {"lattice_angstrom": [[9.228, 5.328, 0.0], [-9.228, 5.328, 0.0], [0.0, 0.0, 44.961]], "sites_fractional": [["Si", 0.9949, 0.4961, 0.6108], ["Si", 0.1646, 0.8332, 0.6088], ["Si", 0.9995, 0.0025, 0.6099], ["Si", 0.164, 0.3335, 0.6095], ["Si", 0.3309, 0.6697, 0.6096], ["Si", 0.3384, 0.1702, 0.6107], ["Si", 0.5007, 0.5037, 0.6097], ["Si", 0.6631, 0.8357, 0.6101], ["Si", 0.4966, 0.9995, 0.6083], ["Si", 0.6674, 0.337, 0.6092], ["Si", 0.8345, 0.6687, 0.6102], ["Si", 0.8322, 0.1671, 0.609], ["C", 0.1624, 0.6642, 0.5962], ["C", 0.3312, 1.0, 0.5954], ["C", 0.1686, 0.168, 0.5964], ["C", 0.3327, 0.5025, 0.5964], ["C", 0.4981, 0.8339, 0.5949], ["C", 0.502, 0.338, 0.5957], ["C", 0.6684, 0.6708, 0.5965], ["C", 0.8311, 0.0005, 0.596], ["C", 0.6647, 0.1678, 0.5957], ["C", 0.8333, 0.5025, 0.5957], ["C", 0.999, 0.8345, 0.5961], ["C", 0.9976, 0.3332, 0.5954], ["Si", 0.1656, 0.6655, 0.5539], ["Si", 0.3327, 0.9999, 0.5536], ["Si", 0.1673, 0.1667, 0.5542], ["Si", 0.3333, 0.5005, 0.554], ["Si", 0.4996, 0.8332, 0.5533], ["Si", 0.5004, 0.3343, 0.5538], ["Si", 0.6674, 0.6676, 0.554], ["Si", 0.8327, 0.9999, 0.5538], ["Si", 0.6662, 0.1668, 0.5536], ["Si", 0.8334, 0.5005, 0.5537], ["Si", 0.9996, 0.8333, 0.5538], ["Si", 0.9994, 0.3333, 0.5536], ["C", 0.1667, 0.5, 0.5396], ["C", 0.3333, 0.8333, 0.5396], ["C", 0.1667, 1.0, 0.5396], ["C", 0.3333, 0.3333, 0.5396], ["C", 0.5, 0.6667, 0.5396], ["C", 0.5, 0.1667, 0.5396], ["C", 0.6667, 0.5, 0.5396], ["C", 0.8333, 0.8333, 0.5396], ["C", 0.6667, 1.0, 0.5396], ["C", 0.8333, 0.3333, 0.5396], ["C", 0.0, 0.6667, 0.5396], ["C", 0.0, 0.1667, 0.5396], ["Si", 0.1667, 0.5, 0.4975], ["Si", 0.3333, 0.8333, 0.4975], ["Si", 0.1667, 1.0, 0.4975], ["Si", 0.3333, 0.3333, 0.4975], ["Si", 0.5, 0.6667, 0.4975], ["Si", 0.5, 0.1667, 0.4975], ["Si", 0.6667, 0.5, 0.4975], ["Si", 0.8333, 0.8333, 0.4975], ["Si", 0.6667, 1.0, 0.4975], ["Si", 0.8333, 0.3333, 0.4975], ["Si", 0.0, 0.6667, 0.4975], ["Si", 0.0, 0.1667, 0.4975], ["C", 0.1667, 0.6667, 0.4835], ["C", 0.3333, 0.0, 0.4835], ["C", 0.1667, 0.1667, 0.4835], ["C", 0.3333, 0.5, 0.4835], ["C", 0.5, 0.8333, 0.4835], ["C", 0.5, 0.3333, 0.4835], ["C", 0.6667, 0.6667, 0.4835], ["C", 0.8333, 0.0, 0.4835], ["C", 0.6667, 0.1667, 0.4835], ["C", 0.8333, 0.5, 0.4835], ["C", 0.0, 0.8333, 0.4835], ["C", 0.0, 0.3333, 0.4835], ["Si", 0.1667, 0.6667, 0.4415], ["Si", 0.3333, 0.0, 0.4415], ["Si", 0.1667, 0.1667, 0.4415], ["Si", 0.3333, 0.5, 0.4415], ["Si", 0.5, 0.8333, 0.4415], ["Si", 0.5, 0.3333, 0.4415], ["Si", 0.6667, 0.6667, 0.4415], ["Si", 0.8333, 0.0, 0.4415], ["Si", 0.6667, 0.1667, 0.4415], ["Si", 0.8333, 0.5, 0.4415], ["Si", 0.0, 0.8333, 0.4415], ["Si", 0.0, 0.3333, 0.4415], ["C", 1.0, 0.5, 0.4276], ["C", 0.1667, 0.8333, 0.4276], ["C", 0.0, 0.0, 0.4276], ["C", 0.1667, 0.3333, 0.4276], ["C", 0.3333, 0.6667, 0.4276], ["C", 0.3333, 0.1667, 0.4276], ["C", 0.5, 0.5, 0.4276], ["C", 0.6667, 0.8333, 0.4276], ["C", 0.5, 1.0, 0.4276], ["C", 0.6667, 0.3333, 0.4276], ["C", 0.8333, 0.6667, 0.4276], ["C", 0.8333, 0.1667, 0.4276], ["Si", 1.0, 0.5, 0.3855], ["Si", 0.1667, 0.8333, 0.3855], ["Si", 0.0, 0.0, 0.3855], ["Si", 0.1667, 0.3333, 0.3855], ["Si", 0.3333, 0.6667, 0.3855], ["Si", 0.3333, 0.1667, 0.3855], ["Si", 0.5, 0.5, 0.3855], ["Si", 0.6667, 0.8333, 0.3855], ["Si", 0.5, 1.0, 0.3855], ["Si", 0.6667, 0.3333, 0.3855], ["Si", 0.8333, 0.6667, 0.3855], ["Si", 0.8333, 0.1667, 0.3855], ["C", 0.1667, 0.6667, 0.3715], ["C", 0.3333, 0.0, 0.3715], ["C", 0.1667, 0.1667, 0.3715], ["C", 0.3333, 0.5, 0.3715], ["C", 0.5, 0.8333, 0.3715], ["C", 0.5, 0.3333, 0.3715], ["C", 0.6667, 0.6667, 0.3715], ["C", 0.8333, 0.0, 0.3715], ["C", 0.6667, 0.1667, 0.3715], ["C", 0.8333, 0.5, 0.3715], ["C", 0.0, 0.8333, 0.3715], ["C", 0.0, 0.3333, 0.3715], ["H", 0.1667, 0.6667, 0.3477], ["H", 0.3333, 0.0, 0.3477], ["H", 0.1667, 0.1667, 0.3477], ["H", 0.3333, 0.5, 0.3477], ["H", 0.5, 0.8333, 0.3477], ["H", 0.5, 0.3333, 0.3477], ["H", 0.6667, 0.6667, 0.3477], ["H", 0.8333, 0.0, 0.3477], ["H", 0.6667, 0.1667, 0.3477], ["H", 0.8333, 0.5, 0.3477], ["H", 0.0, 0.8333, 0.3477], ["H", 0.0, 0.3333, 0.3477], ["Si", 0.0013, 0.4945, 0.0018], ["Si", 0.1617, 0.8296, 0.9991], ["Si", 0.9989, 0.0005, 0.9988], ["Si", 0.1686, 0.3341, 0.0004], ["Si", 0.3363, 0.6667, 0.0016], ["Si", 0.3357, 0.1655, 0.9987], ["Si", 0.4995, 0.4957, 0.9977], ["Si", 0.6706, 0.8373, 0.9998], ["Si", 0.4958, 0.9998, 0.0007], ["Si", 0.6738, 0.3306, 0.9986], ["Si", 0.8361, 0.664, 0.9983], ["Si", 0.8301, 0.1621, 0.003], ["C", 0.1675, 0.6645, 0.0138], ["C", 0.3298, 0.9977, 0.0135], ["C", 0.1693, 0.167, 0.0125], ["C", 0.3356, 0.4997, 0.0141], ["C", 0.5015, 0.8346, 0.0136], ["C", 0.5039, 0.3319, 0.0123], ["C", 0.6669, 0.6656, 0.0113], ["C", 0.834, 0.9983, 0.0151], ["C", 0.6634, 0.1623, 0.0149], ["C", 0.8361, 0.4988, 0.0139], ["C", 0.9984, 0.8334, 0.0134], ["C", 0.0003, 0.3292, 0.0149], ["Si", 0.1664, 0.6662, 0.0561], ["Si", 0.3324, 0.9999, 0.0558], ["Si", 0.1673, 0.1666, 0.0554], ["Si", 0.3339, 0.4997, 0.056], ["Si", 0.5005, 0.8338, 0.0561], ["Si", 0.501, 0.3331, 0.0551], ["Si", 0.6668, 0.6663, 0.0549], ["Si", 0.8334, 0.9991, 0.0565], ["Si", 0.6653, 0.1657, 0.0564], ["Si", 0.8337, 0.4999, 0.0558], ["Si", 0.9994, 0.8334, 0.0554], ["Si", 0.0003, 0.3326, 0.0566], ["C", 0.1667, 0.5, 0.0699], ["C", 0.3333, 0.8333, 0.0699], ["C", 0.1667, 1.0, 0.0699], ["C", 0.3333, 0.3333, 0.0699], ["C", 0.5, 0.6667, 0.0699], ["C", 0.5, 0.1667, 0.0699], ["C", 0.6667, 0.5, 0.0699], ["C", 0.8333, 0.8333, 0.0699], ["C", 0.6667, 1.0, 0.0699], ["C", 0.8333, 0.3333, 0.0699], ["C", 0.0, 0.6667, 0.0699], ["C", 0.0, 0.1667, 0.0699], ["Si", 0.1667, 0.5, 0.112], ["Si", 0.3333, 0.8333, 0.112], ["Si", 0.1667, 1.0, 0.112], ["Si", 0.3333, 0.3333, 0.112], ["Si", 0.5, 0.6667, 0.112], ["Si", 0.5, 0.1667, 0.112], ["Si", 0.6667, 0.5, 0.112], ["Si", 0.8333, 0.8333, 0.112], ["Si", 0.6667, 1.0, 0.112], ["Si", 0.8333, 0.3333, 0.112], ["Si", 0.0, 0.6667, 0.112], ["Si", 0.0, 0.1667, 0.112], ["C", 0.1667, 0.6667, 0.126], ["C", 0.3333, 0.0, 0.126], ["C", 0.1667, 0.1667, 0.126], ["C", 0.3333, 0.5, 0.126], ["C", 0.5, 0.8333, 0.126], ["C", 0.5, 0.3333, 0.126], ["C", 0.6667, 0.6667, 0.126], ["C", 0.8333, 0.0, 0.126], ["C", 0.6667, 0.1667, 0.126], ["C", 0.8333, 0.5, 0.126], ["C", 0.0, 0.8333, 0.126], ["C", 0.0, 0.3333, 0.126], ["Si", 0.1667, 0.6667, 0.168], ["Si", 0.3333, 0.0, 0.168], ["Si", 0.1667, 0.1667, 0.168], ["Si", 0.3333, 0.5, 0.168], ["Si", 0.5, 0.8333, 0.168], ["Si", 0.5, 0.3333, 0.168], ["Si", 0.6667, 0.6667, 0.168], ["Si", 0.8333, 0.0, 0.168], ["Si", 0.6667, 0.1667, 0.168], ["Si", 0.8333, 0.5, 0.168], ["Si", 0.0, 0.8333, 0.168], ["Si", 0.0, 0.3333, 0.168], ["C", 1.0, 0.5, 0.1819], ["C", 0.1667, 0.8333, 0.1819], ["C", 0.0, 0.0, 0.1819], ["C", 0.1667, 0.3333, 0.1819], ["C", 0.3333, 0.6667, 0.1819], ["C", 0.3333, 0.1667, 0.1819], ["C", 0.5, 0.5, 0.1819], ["C", 0.6667, 0.8333, 0.1819], ["C", 0.5, 1.0, 0.1819], ["C", 0.6667, 0.3333, 0.1819], ["C", 0.8333, 0.6667, 0.1819], ["C", 0.8333, 0.1667, 0.1819], ["Si", 1.0, 0.5, 0.224], ["Si", 0.1667, 0.8333, 0.224], ["Si", 0.0, 0.0, 0.224], ["Si", 0.1667, 0.3333, 0.224], ["Si", 0.3333, 0.6667, 0.224], ["Si", 0.3333, 0.1667, 0.224], ["Si", 0.5, 0.5, 0.224], ["Si", 0.6667, 0.8333, 0.224], ["Si", 0.5, 1.0, 0.224], ["Si", 0.6667, 0.3333, 0.224], ["Si", 0.8333, 0.6667, 0.224], ["Si", 0.8333, 0.1667, 0.224], ["C", 0.1667, 0.6667, 0.238], ["C", 0.3333, 0.0, 0.238], ["C", 0.1667, 0.1667, 0.238], ["C", 0.3333, 0.5, 0.238], ["C", 0.5, 0.8333, 0.238], ["C", 0.5, 0.3333, 0.238], ["C", 0.6667, 0.6667, 0.238], ["C", 0.8333, 0.0, 0.238], ["C", 0.6667, 0.1667, 0.238], ["C", 0.8333, 0.5, 0.238], ["C", 0.0, 0.8333, 0.238], ["C", 0.0, 0.3333, 0.238], ["H", 0.1667, 0.6667, 0.2618], ["H", 0.3333, 0.0, 0.2618], ["H", 0.1667, 0.1667, 0.2618], ["H", 0.3333, 0.5, 0.2618], ["H", 0.5, 0.8333, 0.2618], ["H", 0.5, 0.3333, 0.2618], ["H", 0.6667, 0.6667, 0.2618], ["H", 0.8333, 0.0, 0.2618], ["H", 0.6667, 0.1667, 0.2618], ["H", 0.8333, 0.5, 0.2618], ["H", 0.0, 0.8333, 0.2618], ["H", 0.0, 0.3333, 0.2618], ["Ga", 0.1295, 0.3736, 0.6814], ["O", 0.1079, 0.6634, 0.804], ["Ga", 0.9951, 0.6647, 0.9413], ["O", 0.3399, 0.1738, 0.8492], ["Ga", 0.681, 0.535, 0.6734], ["O", 0.8509, 0.0665, 0.8488], ["O", 0.2405, 0.6593, 0.8675], ["O", 0.2829, 0.9502, 0.9076], ["O", 0.8365, 0.9468, 0.9085], ["O", 0.72, 0.2015, 0.8687], ["O", 0.0545, 0.0259, 0.8792], ["O", 0.9888, 0.9947, 0.6452], ["Al", 0.5644, 0.0371, 0.8861], ["O", 0.281, 0.4804, 0.9159], ["O", 0.5362, 0.3542, 0.6909], ["Ga", 0.8066, 0.8911, 0.8322], ["Ga", 0.8604, 0.5806, 0.7411], ["Al", 0.8506, 0.3153, 0.9437], ["O", 0.473, 0.8359, 0.6919], ["Al", 0.1661, 0.757, 0.8928], ["O", 0.4901, 0.9925, 0.6455], ["O", 0.2709, 0.6755, 0.754], ["O", 0.4734, 0.9688, 0.854], ["O", 0.6724, 0.1225, 0.8035], ["O", 0.6225, 0.5825, 0.8169], ["Al", 0.1896, 0.5266, 0.9434], ["O", 0.973, 0.4766, 0.6474], ["Al", 0.4288, 0.3339, 0.872], ["O", 0.8019, 0.7569, 0.8615], ["O", 0.7019, 0.3179, 0.9638], ["O", 0.2451, 0.4733, 0.8087], ["O", 0.9431, 0.337, 0.8186], ["Al", 0.7299, 0.5782, 0.8457], ["Al", 0.6677, 0.6942, 0.7813], ["O", 0.1511, 0.8178, 0.9634], ["O", 0.9149, 0.8381, 0.8075], ["Ga", 0.1563, 0.2201, 0.7391], ["O", 0.144, 0.3799, 0.7521], ["O", 0.8273, 0.1606, 0.9664], ["O", 0.7947, 0.9812, 0.6963], ["Al", 0.8249, 0.3187, 0.6675], ["O", 0.961, 0.3589, 0.6989], ["O", 0.856, 0.4358, 0.9156], ["O", 0.3706, 0.179, 0.6456], ["Al", 0.8569, 0.0373, 0.9426], ["O", 0.9012, 0.446, 0.7629], ["O", 0.4102, 0.309, 0.7964], ["Ga", 0.9499, 0.3256, 0.74], ["O", 0.369, 0.3377, 0.7358], ["O", 0.3426, 0.2556, 0.9054], ["O", 0.8224, 0.1676, 0.6461], ["Al", 0.9129, 0.852, 0.8932], ["O", 0.1795, 0.357, 0.9633], ["Al", 0.2627, 0.1352, 0.8108], ["O", 0.4664, 0.5687, 0.7731], ["O", 0.8433, 0.6526, 0.9624], ["Ga", 0.9797, 0.0169, 0.6838], ["O", 0.3365, 0.6894, 0.6465], ["Ga", 0.3237, 0.8109, 0.8397], ["Ga", 0.2439, 0.4907, 0.8768], ["Al", 0.0938, 0.3065, 0.8239], ["O", 0.1428, 0.6366, 0.9216], ["O", 0.02, 0.7464, 0.7572], ["O", 0.3588, 0.0233, 0.691], ["O", 0.5778, 0.9095, 0.751], ["Ga", 0.9902, 0.8988, 0.7675], ["O", 0.4843, 0.4822, 0.9616], ["Al", 0.4352, 0.4359, 0.7017], ["O", 0.5372, 0.8931, 0.9082], ["O", 0.8702, 0.5648, 0.8288], ["O", 0.5157, 0.5253, 0.6462], ["O", 0.6797, 0.342, 0.6465], ["Al", 0.2201, 0.7989, 0.7755], ["O", 0.1825, 0.758, 0.6978], ["Al", 0.4018, 0.0728, 0.9367], ["Ga", 0.4816, 0.6712, 0.6699], ["Ga", 0.421, 0.4776, 0.8166], ["O", 0.3416, 0.1651, 0.9613], ["O", 0.8489, 0.5704, 0.7002], ["O", 0.6236, 0.4275, 0.8703], ["Ga", 0.7624, 0.9696, 0.7364], ["O", 0.1391, 0.0467, 0.7477], ["O", 0.154, 0.3298, 0.6449], ["Al", 0.2075, 0.9335, 0.7154], ["O", 0.6439, 0.8386, 0.6471], ["Al", 0.9455, 0.4917, 0.8024], ["O", 0.7971, 0.8317, 0.7555], ["O", 0.0346, 0.8881, 0.6981], ["Al", 0.2808, 0.5346, 0.7699], ["O", 0.1193, 0.1695, 0.8106], ["O", 0.5891, 0.6181, 0.6978], ["O", 0.3765, 0.8299, 0.8008], ["Al", 0.4985, 0.1851, 0.6727], ["O", 0.1664, 0.8245, 0.6456], ["O", 0.993, 0.751, 0.9044], ["Ga", 0.5031, 0.8387, 0.9454], ["O", 0.9022, 0.1427, 0.7511], ["O", 0.6625, 0.1741, 0.6871], ["Al", 0.9588, 0.1342, 0.8846], ["Al", 0.4961, 0.4128, 0.7639], ["O", 0.0931, 0.3091, 0.8644], ["O", 0.8403, 0.6649, 0.648], ["Al", 0.3264, 0.8541, 0.6686], ["Ga", 0.5702, 0.9406, 0.7918], ["O", 0.5484, 0.1651, 0.9105], ["Ga", 0.2327, 0.042, 0.8787], ["O", 0.1963, 0.9479, 0.8006], ["O", 0.9835, 0.0125, 0.9632], ["O", 0.475, 0.9891, 0.9629], ["Ga", 0.3315, 0.3526, 0.939], ["O", 0.656, 0.832, 0.8056], ["O", 0.6749, 0.8693, 0.963], ["O", 0.1084, 0.2002, 0.6994], ["O", 0.3925, 0.4669, 0.8579], ["O", 0.9186, 0.2054, 0.9176], ["Ga", 0.0416, 0.7799, 0.8229], ["Ga", 0.4015, 0.8298, 0.7295], ["Ga", 0.703, 0.3346, 0.8929], ["O", 0.3448, 0.6722, 0.9638], ["O", 0.3163, 0.5011, 0.6931], ["O", 0.1632, 0.8441, 0.8566], ["O", 0.0105, 0.4764, 0.9642], ["Ga", 0.0101, 0.7199, 0.6759], ["Al", 0.781, 0.1799, 0.8337], ["O", 0.3127, 0.9267, 0.7462], ["Ga", 0.6621, 0.0067, 0.6706], ["O", 0.6849, 0.5394, 0.7611]]}, "definitions": "The barrier for holes is the channel's valence edge less the insulator's, and that for electrons is the insulator's conduction edge less the channel's. By our own rule, the glass's valence edge passes over one filled level for every 20 anions, which in oxides usually puts it 0.2 to 0.7 eV under the highest, and with nitrogen can put it further. Its conduction edge passes over up to as many empty levels that are spread over fewer than ten atoms.", "run_times": ["r²SCAN and HSE06 on the channel's crystal (8 atoms): 8 s on 16 vCPUs (Intel Xeon).", "melt, quench and vibrations of the glass with PET-MAD, 6 runs (125 atoms): 2,563 to 3,198 s each on 4 vCPUs (AMD EPYC).", "r²SCAN relaxation of the glass in the DFT code, 6 runs (125 atoms): 83 to 258 s each on 16 vCPUs (AMD EPYC).", "levels of the glass in the DFT code, once with HSE06 and twice with dielectric-dependent PBE0, 6 runs (125 atoms): 264 to 330 s each on 16 vCPUs (AMD EPYC).", "melt and quench of the insulator on the channel with PET-MAD, 10 runs (295 atoms): 912 to 1,939 s each on 16 vCPUs (AMD EPYC, Intel Xeon).", "r²SCAN relaxation of the stack in the DFT code, 10 runs (391 atoms): 160 to 506 s each on 16 vCPUs (AMD EPYC, Intel Xeon)."]}